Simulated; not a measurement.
{"formula": "C12H9ClN2O4", "space_group": "P-1", "property": "orbital make-up of the electronic states", "method": {"name": "r²SCAN+rVV10, with Löwdin's projections of the states", "program": "our DFT code", "known_error": "In our tests on 61 crystals, our DFT code and VASP agreed within 0.05 eV on a centre and 1 point on a share nine times in ten, but another choice of orbitals often changes a share by 10 to 60% of itself, and typically moves a centre by 0.1 eV, or by 0.3 for an early metal's d and 0.7 for a metal's p."}, "notes": ["Our DFT code projects the states on free atoms' orbitals, made orthogonal by Löwdin's method, and our own script averages over energy, so counts and shares are approximate.", "A shell's centre is the mean energy of the middle 80% of its filled states, over all its element's atoms, and its marks are the means around their 10% and 90% points. Its count includes its share of the bonds, so a formally empty shell has one too.", "Energies are from the valence-band top, and states are counted down to −12 eV. A shell may have gaps between its marks, so its centre is a mean and needn't be a level. Weight in a distant band can pull a mark far out, and the centre too.", "The shares of the highest filled and the lowest empty state are means over any states that are degenerate with them. Those within 0.3 eV can differ, since a flatter band nearby can outweigh that state.", "The rest of the states lies in shells that aren't named, such as most elements' outer s, or in no orbital, as between the atoms."], "caution": "Some of these results are doubtful; see the notes after them.", "values": {"filled_shells": {"C 2p": {"electrons_per_atom": 2.7, "centre_eV": -5.02, "lower_mark_eV": -9.7, "upper_mark_eV": -1.2}, "H 1s": {"electrons_per_atom": 0.7, "centre_eV": -5.94, "lower_mark_eV": -10.0, "upper_mark_eV": -3.4}, "O 2p": {"electrons_per_atom": 4.7, "centre_eV": -3.42, "lower_mark_eV": -8.1, "upper_mark_eV": -1.0}, "N 2p": {"electrons_per_atom": 3.4, "centre_eV": -5.56, "lower_mark_eV": -10.8, "upper_mark_eV": -1.2}, "Cl 3p": {"electrons_per_atom": 1.4, "centre_eV": -7.95, "lower_mark_eV": -8.2, "upper_mark_eV": -6.3}}, "shares_within_0.3_eV_of_the_valence_band_top_percent": {"C 2p": 84, "N 2p": 13, "O 2p": 1, "the rest": 1}, "shares_within_0.3_eV_of_the_conduction_band_bottom_percent": {"C 2p": 60, "N 2p": 38, "the rest": 2}, "shares_of_the_highest_filled_state_percent": {"C 2p": 84, "N 2p": 14, "O 2p": 1, "the rest": 1}, "shares_of_the_lowest_empty_state_percent": {"C 2p": 62, "N 2p": 36, "the rest": 2}}, "structure": {"cell": {"a": 6.814, "b": 7.717, "c": 11.088, "alpha": 81.92, "beta": 78.97, "gamma": 77.07}, "sites": [["C", "2i", 0.0015, 0.144, 0.2708], ["C", "2i", 0.0589, 0.2167, 0.4676], ["C", "2i", 0.0702, 0.7606, 0.6219], ["C", "2i", 0.1948, 0.0303, 0.2546], ["C", "2i", 0.2456, 0.1044, 0.4508], ["C", "2i", 0.3117, 0.7271, 0.7986], ["C", "2i", 0.3136, 0.0109, 0.3443], ["C", "2i", 0.3102, 0.5035, 0.2389], ["C", "2i", 0.374, 0.6339, 0.6894], ["C", "2i", 0.3726, 0.4076, 0.1332], ["C", "2i", 0.4412, 0.7065, 0.8862], ["C", "2i", 0.4324, 0.4831, 0.3263], ["H", "2i", 0.0062, 0.2894, 0.5483], ["H", "2i", 0.0747, 0.8984, 0.8906], ["H", "2i", 0.1621, 0.5926, 0.2502], ["H", "2i", 0.2477, 0.961, 0.1723], ["H", "2i", 0.2703, 0.4256, 0.0666], ["H", "2i", 0.3423, 0.088, 0.5203], ["H", "2i", 0.3939, 0.7803, 0.9665], ["H", "2i", 0.3866, 0.5516, 0.4093], ["H", "2i", 0.4628, 0.9229, 0.3319], ["O", "2i", -0.0006, 0.165, 0.9229], ["O", "2i", 0.1291, 0.4305, 0.8798], ["O", "2i", 0.2, 0.2258, 0.729], ["O", "2i", 0.3539, 0.1504, 0.9091], ["N", "2i", 0.1248, 0.8328, 0.8126], ["N", "2i", 0.2544, 0.6532, 0.6045], ["Cl", "2i", 0.1731, 0.2442, 0.8599]], "relaxed_in": "r²SCAN+rVV10", "starting_structure": "a measured one from the Crystallography Open Database"}, "ground_state": {"method": "r²SCAN+rVV10", "program": "our DFT code", "energy_above_hull_meV_per_atom": 531, "magnetic_order": "none"}, "notes_on_the_results": {"notes": ["What a shell has below the lowest energy that is counted, as in the 2s bands of N, O and F, is left out, so its count can be short. That limit may run through a band here, so the marks and centres of H 1s and N 2p may depend on it.", "The remaining notes are on the crystal's structure and ground state.", "The crystal's relaxation moved far from the starting structure.", "Its volume ends 7% smaller than in the measured structure from which it began. The calculation leaves out thermal and zero-point expansion.", "In our tests on crystals of molecules, so narrow a gap in r²SCAN+rVV10 was typically 25 to 40% narrower than HSE06's, which may itself be too narrow."]}, "run_times": {"this_property": ["Our DFT code, r²SCAN+rVV10 single point with density of states (56 atoms, 48 k-points, 360-point k-mesh for the density of states): 2.2 min on 16 vCPUs (AMD EPYC)."]}}